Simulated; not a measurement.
{"formula": "Cs2RbHg2F7", "space_group": "I4/mmm", "property": "spin–orbit splittings at the band edges", "method": {"name": "r²SCAN with spin–orbit coupling", "program": "dft", "known_error": "In our tests on 11 semiconductors with no atom heavier than tellurium, r²SCAN's split-off energies were typically 5% under the measured ones (in Carrier and Wei, arXiv:cond-mat/0403409), while its gaps are usually too narrow, and its spin splittings have had only one test against measurement (Sakano et al., arXiv:1205.3005)."}, "notes": ["The bands, and so the gap, were made self-consistent with spin–orbit coupling, with no atom moved.", "The crystal has an inversion, which with time reversal keeps every level twofold, so no band's spins are split.", "Coordinates of k are in the reciprocal axes of the conventional cell.", "The remaining notes are on the crystal's structure and ground state.", "The gap of a halide in r²SCAN is typically 25 to 35% too narrow, by our tests.", "With spin–orbit coupling a gap in r²SCAN is usually too narrow, so it needn't be nearer the real one than the gap without."], "values": {"r²SCAN_gap_without_the_coupling_eV": 1.87, "r²SCAN_gap_with_the_coupling_eV": 1.75, "valence_top_at": "zone-boundary point k = (0.5, 0.5, 0)", "conduction_bottom_at": "Γ", "valence_spin_splitting_meV": 0, "valence_spin_splitting_coefficient_α_eV_Å": 0, "conduction_spin_splitting_meV": 0, "conduction_spin_splitting_coefficient_α_eV_Å": 0}, "structure": {"cell": {"a": 4.594, "c": 23.45}, "sites": [["Cs", "4e", 0, 0, 0.1822], ["Rb", "2a", 0, 0, 0], ["Hg", "4e", 0, 0, 0.4037], ["F", "2b", 0, 0, 0.5], ["F", "4e", 0, 0, 0.3076], ["F", "8g", 0, 0.5, 0.0914]], "relaxed_in": "r²SCAN", "starting_structure": "a calculated one from the Alexandria database"}, "ground_state": {"method": "r²SCAN", "program": "dft", "energy_above_hull_meV_per_atom": 7, "magnetic_order": "none"}, "notes_on_the_results": {"notes": ["Without the coupling, the valence edge at the zone-boundary point k = (0.5, 0.5, 0.5) has three levels within 41 meV. With it, the second pair of levels there lies 3.4 meV lower than the first, and the third 46 meV lower. The closest fit to one threefold level has a split-off energy of 7.5 meV. That doesn't count as a value, since unrelated levels can fit so small an energy by chance.", "Without the coupling, the conduction edge isn't a threefold level that lies clear of the other bands, so it gets no split-off energy."]}, "run_times": {"this_property": ["r²SCAN+SOC single point with band energies (12 atoms, 49 k-points, with a search for the band edges over many further k-points): 12 s on 16 vCPUs (AMD EPYC)."]}}